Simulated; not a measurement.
{"step": "ScCp3* → ScCp2* + (Cp)*", "covered_by": "H*, 14 in the cell, or 6.9 a nm²", "abbreviations": {"Cp": "cyclopentadienyl, C5H5"}, "face": "Al₃Sc(111)", "about": "Part of a network of reactions for the thermal atomic layer deposition of Al3Sc on itself. The slab was cut from the crystal at rev-vdW-DF2's lattice (a = 4.094 Å), and is 7.3 Å thick, with its lowest 50% of atoms held and Al and Sc outermost. In rev-vdW-DF2 it had the lowest surface energy of 9 endings of 5 low-index faces that aren't polar, each in its smallest cell, at chemical potentials midway between those of the film's equilibria with its two neighbouring solids. In rev-vdW-DF2's tests of this slab with Cl, CO and an adatom, a finer k-mesh than the energies' moved an energy of adsorption by up to 0.03 eV (2.3%), a wider cell (where the site was the same) by 0.04 eV (2.8%), and more held layers by 0.11 eV (7.6%), where the percentages are of those energies' mean size.", "method": "Plane-wave PAW DFT in our DFT code. rev-vdW-DF2 made the structures and vibrations, from starts that learned potentials proposed, and r²SCAN+rVV10, optB88-vdW and RPBE are single points on those structures. optB88-vdW is close kin to rev-vdW-DF2, so their agreement shows little. RPBE has no dispersion, so it binds large fragments too weakly, to the slab and to each other. A star marks what is adsorbed. Energies are electronic, with no zero-point energy unless they say so. PET-MAD ran with D3 dispersion. The slab is Al84Sc28, with its lowest 56 atoms held, in a cell of 2.03 nm² by 27.5 Å, with a dipole correction. Its k-mesh is 2×2 shifted for structures and 2×2 shifted for energies, which are extrapolated from a Gaussian smearing of 0.2 eV. Each energy had a search for lower electronic states. rev-vdW-DF2's also tested for a magnet, and the other methods have spin only where it found one. In a bond or a structure the slab's atoms are marked (s) and the layer's (l), and z is from the slab's highest atom under the layer alone. Atoms count as bonded within 1.22 times the sum of their covalent radii plus 0.1 Å, and hollows of different stacking aren't told apart. Wavenumbers are with the slab held still, so by the reduced mass the stretch of a bond to one of its atoms is too low, by up to about half where that atom is much the lighter. The layer is held still too, so the stretch of a heavy atom's bond to one of its light atoms can be several times too low. The layer's copies are spectators, and whatever the equation names is added to them. Every structure has that same count, which stay whole on the slab but are arranged anew, and its energy is taken against the layer alone, as its own search arranged it, which needn't be the lowest way. What is added can squeeze the spectators into the rest of a small cell, which can cost more than on a wide face at this coverage. Only a metal atom that is added, bare or in a complex, may bond to spectators, and not if one of its ligands is their like. Any other bond to one counts as another species, and so as another step. Whether such a layer would form, or last at a process's temperature, isn't tested here. Each reactant and product is at its lowest found, in a cell of its own with the whole layer. But ScCp3* was sought by landing the free molecule, so a lower form may lie behind a barrier. A path may pass through such a form, and the values still count from the given one.", "the_layer_alone_in_rev-vdW-DF2": {"copies_by_their_bonds": {"H to 2 Al and 1 Sc": 14}}, "search": "The learned potential PET-MAD began 32 scans, tried tops in 80 further arrangements of the spectators, and refined the lowest. DFT tried 4 of its lowest paths, and a lower one may exist. Moves between sites, of the spectators too, are taken to be faster than the step.", "known_errors": ["Against 15 barriers of small molecules on Ru, Rh, Ir and NiAl, derived from measurements (three are those of functionals that match molecular beams, one of them RPBE), the mean absolute error was 0.41 eV (46% of the mean size) in rev-vdW-DF2, 0.50 (55%) in r²SCAN+rVV10, 0.35 (39%) in optB88-vdW and 0.16 (18%) in RPBE. On average rev-vdW-DF2 put the 7 from the gas 0.56 eV (77%) too low, the 5 splittings on the surface 0.29 eV (31%) too low and the 3 recombinations 0.28 eV (22%) too high. In rev-vdW-DF2, 29 differences between them of over 0.2 eV (0.87 on average) were 58% off, and 86% had the right sign. So rev-vdW-DF2 missed our pass mark (0.2 eV and 25%, with differences under 50% off and 85% right in sign). RPBE met it. Trends between faces are barely tested. No measured case had a halogen, a precursor or a large ligand, or was on Mo or a silicide.", "In all 26 whole reactions that were checked against tabulated enthalpies (of metal halides, carbonyls and RuO₄), all four methods put the way from the gaseous precursor to the film too far uphill, by a mean 1.6 to 1.9 eV a molecule (47% to 57% of the mean size). Their spread doesn't show this error, and how it's shared among the steps is unknown.", "That check is of clean faces. Among spectators only two values were checked, water's binding among O on Ru and CO's barrier to burning among O on Rh (with 0.44 of a layer, against the measured 0.5), and the mean absolute error was 0.18 eV (20% of the mean size) in rev-vdW-DF2, 0.33 (37%) in r²SCAN+rVV10, 0.18 (21%) in optB88-vdW and 0.27 (30%) in RPBE. These are too few for a pass.", "A lower arrangement may exist. A fragment that is no step's reactant has seldom had such a start.", "Of 161 random states and tops on covered faces, a search twice as long from another seed found one lower by over 0.1 eV for 29 (18%), by 1.12 eV at most, and only a higher one for 25. It found one for 1 of the 2 that had none.", "In 14 random cases with no spin in the narrower cells, VASP's r²SCAN+rVV10 gave the saddles' heights over their two ends within 0.008 eV of this program's on average (1.0% of their mean size), and 0.04 eV at worst."], "outcome": "On the lowest proposed path DFT couldn't converge this step's saddle, so the barrier is only an estimate, which may be too high or too low. The top is no stationary point: DFT relaxed it with its reacting coordinates held where PET-MAD's path was highest, and with springs on any other bond within the adsorbate that was about to part. ", "in_rev-vdW-DF2": {"apart": {"ScCp3*": "C to 1 Sc (×5)"}, "at_the_top": {"bonds_to_the_slab_Å": {"Sc1–Al(s)": [3.38], "C12–Sc(s)": [2.52], "C14–Sc(s)": [2.5], "C16–Sc(s)": [2.52], "C18–Sc(s)": [2.54], "C20–Sc(s)": [2.54]}, "own_bonds_Å": {"Sc1–C2": 2.46, "Sc1–C4": 2.48, "C2–C4": 1.42, "Sc1–C6": 2.49, "C4–C6": 1.42, "Sc1–C8": 2.48, "C6–C8": 1.42, "Sc1–C10": 2.46, "C2–C10": 1.42, "C8–C10": 1.42, "C12–C14": 1.43, "Sc1–H15": 2.29, "C14–C16": 1.43, "C16–C18": 1.42, "C12–C20": 1.42, "C18–C20": 1.42, "Sc1–C22": 2.46, "Sc1–C24": 2.5, "C22–C24": 1.42, "Sc1–C26": 2.48, "C24–C26": 1.42, "Sc1–C28": 2.46, "C26–C28": 1.42, "Sc1–C30": 2.46, "C22–C30": 1.42, "C28–C30": 1.42}, "bader_charge_e": -0.2, "bader_charges_e": {"Sc1": 1.61, "C2": -0.15, "C4": -0.15, "C6": -0.16, "C8": -0.15, "C10": -0.14, "C12": -0.15, "C14": -0.2, "C16": -0.16, "C18": -0.14, "C20": -0.14, "C22": -0.16, "C24": -0.16, "C26": -0.15, "C28": -0.16, "C30": -0.12}, "work_function_eV": {"the_layer_alone": 4.2, "with_it": 3.52}, "wavenumbers_cm-1": "6i 30 47 55 58 70 85 87 93 95 106 169 206 228 240 249 259 278 293 333 382 593 595 596 598 598 601 726 744 753 756 764 772 783 785 796 816 824 827 829 831 834 858 861 863 866 879 887 946 997 1002 1003 1011 1016 1034 1045 1049 1054 1057 1058 1111 1125 1126 1224 1242 1249 1338 1341 1354 1356 1363 1365 1406 1410 1422 1423 1428 1432 2977 3069 3082 3121 3124 3126 3129 3129 3137 3140 3144 3148 3152 3154 3156", "to_the_nearest_spectators_Å": ["H25–H(l) 2.16", "H27–H(l) 2.17", "H17–H(l) 2.69"]}}, "notes": ["On the clean face's lowest proposed path DFT found no saddle, as it only falls towards the products, so there is no top to compare."], "doubts": ["The barrier to getting through the layer from the gas has no estimate here, and may be what limits this step.", "Some of these results are doubtful; see the notes after them."], "notes_on_the_results": {"doubts": ["ScCp3*, with the layer, moves an atom of the slab by about 1.11 Å, so it doesn't simply lie on the face as that was cut.", "The top, with the layer, moves an atom of the slab by about 0.76 Å, so it doesn't simply lie on the face as that was cut."]}, "run_times": ["a search for a fragment's layers with the learned potential PET-MAD (160 atoms): 3,886 s on 16 vCPUs (AMD EPYC).", "anneals by molecular dynamics, and relaxations with a learned potential, and not DFT (126 atoms): 134 s on one shared H100.", "relaxations with a learned potential, and not DFT (126 atoms): 1 s on one shared H100.", "rev-vdW-DF2 relaxation of a slab in our DFT code, 5 runs (126 atoms): 63 to 134 s each on 16 vCPUs (AMD EPYC, Intel Xeon).", "rev-vdW-DF2 single point on a slab in our DFT code, with a search for lower electronic states, 4 runs (126 to 157 atoms): 46 to 339 s each on 16 vCPUs (AMD EPYC, Intel Xeon).", "a search for a fragment's poses with the learned potential PET-MAD (143 atoms): 1,975 s on 16 vCPUs (AMD EPYC).", "a search for a step's saddles with the learned potential PET-MAD, 2 runs (143 to 157 atoms): 3,047 to 3,128 s each on 16 vCPUs (AMD EPYC).", "a search for a fragment's poses among spectators with the learned potential PET-MAD (157 atoms): 714 s on 16 vCPUs (AMD EPYC).", "rev-vdW-DF2 search for a saddle and its ends in our DFT code, with the learned potential PET-MAD choosing the steps (157 atoms): 6,281 s on 16 vCPUs (Intel Xeon).", "r²SCAN+rVV10 single point on a slab in our DFT code, with a search for lower electronic states, 2 runs (126 to 157 atoms): 148 to 152 s each on 16 vCPUs (AMD EPYC).", "optB88-vdW single point on a slab in our DFT code, with a search for lower electronic states, 2 runs (126 to 157 atoms): 50 to 63 s each on 16 vCPUs (AMD EPYC, Intel Xeon).", "RPBE single point on a slab in our DFT code, with a search for lower electronic states, 2 runs (126 to 157 atoms): 40 to 168 s each on 16 vCPUs (AMD EPYC, Intel Xeon).", "rev-vdW-DF2 force constants of an adsorbate by finite differences in our DFT code, 6 runs (157 atoms): 932 to 2,258 s each on 16 vCPUs (Intel Xeon)."]}